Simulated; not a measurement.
{"formula": "Sr2HfTe4", "space_group": "Pbam", "property": "relaxed structure and formation energy", "method": {"name": "r²SCAN+rVV10", "program": "dft"}, "notes": ["A learned potential took the relaxation's first steps, and DFT finished it. No distortion of lower symmetry was looked for, except any that an order of spins or orbitals brings, so the crystal may be unstable against one.", "The values with spin–orbit coupling rest on a further run, with no atom moved. All the others leave it out.", "The hull is built from a list of measured and predicted phases of these elements, in the same method. Most of those were relaxed by a learned potential and then loosely by DFT, which in a few left the potential's cell as it was.", "In our tests the cohesive energies of 22 transition metals missed by 0.4 eV per atom on average, and a compound carries its elements' errors in proportion.", "A label such as Te1 counts that element's sites, in the structure's order.", "The formation energy is relative to fcc Sr (ferromagnetic in r²SCAN+rVV10, unlike the real metal; the moments lower that metal by about 8 meV per Sr atom), hcp Hf and trigonal Te.", "Our list of phases has no other structure of this formula, so none was compared.", "Without spin–orbit coupling, a narrow gap in r²SCAN+rVV10 of a compound of Sb, Te, Hg or Tl can be too wide as well as too narrow.", "With spin–orbit coupling a gap in r²SCAN+rVV10 is usually too narrow, so it needn't be nearer the real one than the gap without."], "caution": "Some of these results are doubtful; see the notes after them.", "values": {"formation_energy_eV_per_atom": -1.5, "energy_above_hull_meV_per_atom": 86, "cohesive_energy_eV_per_atom": 4.44, "band_gap_eV": 0.66, "gap_is_direct": true, "least_direct_gap_eV": 0.66, "density_g_per_cm3": 5.92, "volume_Å3_per_atom": 34.6, "magnetic_order": "none", "formation_energy_with_spin_orbit_eV_per_atom": -1.492, "band_gap_with_spin_orbit_eV": 0.49, "least_direct_gap_with_spin_orbit_eV": 0.49, "dimensions_of_bonding": 3, "is_polar": false, "nearest_neighbours_Å": {"Hf–Te": 2.85, "Sr–Te": 3.24}, "neighbours": {"Sr": "7 Te at 3.24 to 3.76 Å", "Hf": "6 Te (2 at 2.85 and 4 at 2.97 Å) [HfTe₆ octahedron, angles 84 to 96°]", "Te1": "2 Hf at 2.97 Å (96° apart) and 3 Sr (1 at 3.41, 1 at 3.47 and 1 at 3.76 Å)", "Te2": "1 Hf at 2.85 Å and 4 Sr (2 at 3.24 and 2 at 3.25 Å)"}, "lowest_mixture_of_other_formulas": [{"formula": "SrTe", "space_group": "Fm-3m", "share_of_atoms": 0.571, "formation_energy_eV_per_atom": -2.04, "structure_is_from": "the Materials Project"}, {"formula": "HfTe2", "space_group": "P-3m1", "share_of_atoms": 0.429, "formation_energy_eV_per_atom": -0.981, "structure_is_from": "the Materials Project"}], "energy_above_that_mixture_meV_per_atom": 86}, "structure": {"cell": {"a": 8.207, "b": 13.351, "c": 4.421}, "sites": [["Sr", "4g", 0.0947, 0.321, 0], ["Hf", "2b", 0, 0, 0.5], ["Te", "4g", 0.2261, 0.0512, 0], ["Te", "4h", 0.1192, 0.7993, 0.5]], "relaxed_in": "r²SCAN+rVV10", "before_relaxation": {"source": "a guess, made by putting other elements into a known structure and scaling its cell", "space_group": "Pbam", "cell": {"a": 8.14, "b": 13.247, "c": 4.424}, "sites": [["Sr", "4g", 0.0906, 0.3186, 0], ["Hf", "2b", 0, 0, 0.5], ["Te", "4g", 0.22, 0.0492, 0], ["Te", "4h", 0.1215, 0.8039, 0.5]]}}, "notes_on_the_results": {"notes": ["With a gap as narrow as this crystal's, r²SCAN+rVV10 can put the wrong valley lowest, as it does in Ge.", "Through its 7 Te, Sr shares faces with 2 Sr, edges with 3 Sr and 4 Hf, and corners with 6 Sr and 2 Hf. Through its 6 Te, Hf shares edges with 8 Sr and 2 Hf, and corners with 4 Sr.", "No moments survive from a start with parallel spins.", "The band gap is direct, at Γ."], "on_the_method": {"known_error": "On compounds with a large volume per atom in our tests, it missed measured formation enthalpies by 0.06 eV per atom and volumes by 1.7% on average. Its competing phases and elements may have used any of our builds. Put on one zero, their energies agreed within 0.13 meV per atom in nine of ten, but about one magnetic run in fifty ended in another state."}}, "run_times": {"relaxation_and_ground_state": ["The learned potential PET-MAD, first guess at the structure, which DFT may not use (14 atoms): 16 s on 4 vCPUs (AMD EPYC).", "r²SCAN+rVV10 single point, 3 runs (14 atoms): from 14 s (30 k-points) to 28 s (72 k-points) on 4 vCPUs (AMD EPYC), summing to 68 s.", "r²SCAN+rVV10 single point (14 atoms, 96 k-points): 11 s on 16 vCPUs (AMD EPYC).", "r²SCAN+rVV10 relaxation (14 atoms, 48 k-points, 6 steps): 18 s on 16 vCPUs (AMD EPYC).", "r²SCAN+rVV10 single point with band energies (14 atoms, 48 k-points, bands at 84 k-points): 20 s on 16 vCPUs (AMD EPYC).", "r²SCAN+rVV10 single point with band energies (14 atoms, 48 k-points, bands at 4 k-points): 22 s on 4 vCPUs (AMD EPYC).", "r²SCAN+rVV10+SOC single point with band energies, 2 runs (14 atoms, 30 k-points): 24 s (bands at 13 k-points) and 27 s (with a search for the band edges over many further k-points) on 16 vCPUs (AMD EPYC).", "Together these used 34 vCPU-minutes."]}}